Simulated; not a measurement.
{"formula": "C12H9InO6", "space_group": "Pmc2_1", "property": "relaxed structure and formation energy", "method": {"name": "r²SCAN+rVV10", "program": "dft", "known_error": "On molecular and organic crystals with hydrogen in our tests, none with a Hubbard U, it put 14 formation energies 0.1 eV per atom below their measured enthalpies, and made volumes 5% too small, on average. Its competing phases and elements may have used any of our builds. Put on one zero, their energies agreed within 0.13 meV per atom in nine of ten, but about one magnetic run in fifty ended in another state."}, "notes": ["The hull is built from a list of measured and predicted phases of these elements, in the same method. Most of those were relaxed by a learned potential and then loosely by DFT, which in a few left the potential's cell as it was.", "The formation energy leaves out zero-point energy, which matters with so much hydrogen.", "An organic compound can lie far above the hull and still keep, since its bonds change only over high barriers.", "The groups are judged by their atoms' distances, and leave out bonds to metals.", "A label such as H1 counts that element's sites, in the structure's order.", "The formation energy is relative to fcc In, H₂ molecules, graphite and O₂ molecules.", "Our list of phases has no other structure of this formula, so none was compared.", "The gap in r²SCAN+rVV10 is typically 20 to 30% too narrow, by our tests."], "caution": "Some of these results are doubtful; see the notes after them.", "structure": {"cell": {"a": 12.344, "b": 6.898, "c": 6.262}, "sites": [["In", "2a", 0, 0.1541, -0.0048], ["H", "2a", 0, 0.2246, 0.4117], ["H", "4c", 0.0619, 0.461, 0.6204], ["H", "4c", 0.2279, 0.3156, 0.4267], ["H", "4c", 0.3978, 0.1286, 0.9865], ["H", "4c", 0.4006, 0.3761, 0.2403], ["C", "2b", 0.5, 0.2146, 0.7207], ["C", "2b", 0.5, 0.2879, 0.5066], ["C", "4c", 0.1984, 0.205, 0.831], ["C", "4c", 0.3038, 0.2249, 0.721], ["C", "4c", 0.3043, 0.2922, 0.5075], ["C", "4c", 0.3997, 0.1832, 0.824], ["C", "4c", 0.4002, 0.323, 0.4033], ["O", "2a", 0, 0.1084, 0.3265], ["O", "2a", 0, 0.4713, 0.0546], ["O", "4c", 0.1127, 0.2535, 0.7286], ["O", "4c", 0.1896, 0.1451, 0.0199]], "relaxed_in": "r²SCAN+rVV10", "before_relaxation": {"source": "a measured one from the Crystallography Open Database", "space_group": "Pmc2_1", "cell": {"a": 12.339, "b": 7.447, "c": 6.034}, "sites": [["In", "2a", 0, 0.1583, 0], ["H", "2a", 0, 0.179, 0.4083], ["H", "4c", 0.0467, 0.494, 0.6503], ["H", "4c", 0.2394, 0.3275, 0.4316], ["H", "4c", 0.3977, 0.1274, 0.9602], ["H", "4c", 0.3997, 0.3797, 0.254], ["C", "2b", 0.5, 0.2155, 0.7169], ["C", "2b", 0.5, 0.2934, 0.5012], ["C", "4c", 0.198, 0.2068, 0.8345], ["C", "4c", 0.3036, 0.2274, 0.7196], ["C", "4c", 0.3045, 0.3008, 0.502], ["C", "4c", 0.3991, 0.1815, 0.8212], ["C", "4c", 0.4001, 0.3322, 0.3966], ["O", "2a", 0, 0.0886, 0.3351], ["O", "2a", 0, 0.4387, 0.1198], ["O", "4c", 0.1126, 0.2641, 0.7366], ["O", "4c", 0.1894, 0.1383, 0.0213]]}}, "values": {"formation_energy_eV_per_atom": -0.539, "energy_above_hull_meV_per_atom": 156, "cohesive_energy_eV_per_atom": 5.3, "band_gap_eV": 2.56, "gap_is_direct": true, "least_direct_gap_eV": 2.56, "density_g_per_cm3": 2.27, "volume_Å3_per_atom": 9.52, "magnetic_order": "none", "covalent_groups_of_non_metals_per_formula_unit": {"OH": 1, "H2O": 1, "C12H6O4": 1}, "dimensions_of_bonding": 2, "is_polar": true, "nearest_neighbours_Å": {"H–O": 0.96, "H–C": 1.08, "C–O": 1.26, "C–C": 1.37, "In–O": 2.1}, "neighbours": {"In": "7 O at 2.10 to 2.35 Å [distorted InO₇ pentagonal bipyramid]", "H1": "1 O at 0.96 Å, facing 1 O at 2.28 Å (O–H···O 169°)", "H2": "1 O at 0.99 Å, facing 1 O at 1.70 Å (O–H···O 148°)", "H3, H4 and H5": "1 C at 1.08 to 1.09 Å", "C1, C2 and C4": "3 C at 1.38 to 1.48 Å", "C3": "2 O at 1.26 and 1.28 Å (119° apart) and 1 C at 1.48 Å", "C5, C6 and C7": "1 H at 1.08 to 1.09 Å and 2 C at 1.37 to 1.42 Å (C–C–C 120 to 121°)", "O1": "1 H at 0.96 Å and 2 In at 2.10 Å (In–O–In 129°)", "O2": "2 H at 0.99 Å (102° apart) and 1 In at 2.22 Å", "O3 and O4": "1 C at 1.26 to 1.28 Å and 1 In at 2.28 to 2.35 Å (C–O–In 91 to 93°)"}, "shortest_distances_of_other_pairs_Å": {"In–In": 3.78}, "lowest_mixture_of_other_formulas": [{"formula": "C", "share_of_atoms": 0.429}, {"formula": "H2O", "space_group": "R-3", "share_of_atoms": 0.321, "formation_energy_eV_per_atom": -1.067, "structure_is_from": "the Materials Project"}, {"formula": "In(OH)3", "space_group": "R-3", "share_of_atoms": 0.25, "formation_energy_eV_per_atom": -1.411, "structure_is_from": "the Materials Project"}], "energy_above_that_mixture_meV_per_atom": 156}, "measured": ["The calculation began from the structure of COD 4339566 (Vougo-Zanda et al., Inorganic chemistry, 2007, doi:10.1021/ic701126t)."], "notes_on_the_results": {"notes": ["DFT reaches this structure both by itself and after a learned potential has taken the relaxation's first steps. No distortion of lower symmetry was looked for, except any that an order of spins or orbitals brings, so the crystal may be unstable against one.", "The crystal's relaxation moved far from the starting structure.", "Its cell's b ends 7% shorter than in the measured structure from which it began. The calculation leaves out thermal and zero-point expansion.", "Through its 7 O, In shares corners with 2 In. That count leaves out C.", "The strongest bonds, judged by their lengths, form layers, and the shortest contact between those is H–O at 1.70 Å. Between atoms other than H it is O–O at 2.59 Å.", "No moments survive from a start with parallel spins.", "The band gap is direct, at the zone-boundary point k = (0.5, 0, 0). The valence bands are as high at Γ, to within 0.01 eV. Here k is in the reciprocal axes of the conventional cell."]}, "run_times": {"relaxation_and_ground_state": ["The learned potential PET-MAD, first guess at the structure, which DFT may not use (56 atoms): 55 s on 4 vCPUs (AMD EPYC).", "r²SCAN+rVV10 single point, 2 runs (56 atoms, spin-polarised): 23 s (16 k-points) and 25 s (18 k-points) on 16 vCPUs (AMD EPYC).", "r²SCAN+rVV10 relaxation, 5 runs (56 atoms): from 16 s (18 k-points, 3 steps) to 57 s (72 k-points, 2 steps) on 16 vCPUs, summing to 2.9 min.", "r²SCAN+rVV10 single point with band energies, 2 runs (56 atoms, 18 k-points): 18 s (bands at 17 k-points) and 38 s (bands at 58 k-points) on 16 vCPUs (AMD EPYC).", "Together these used 78 vCPU-minutes."]}}